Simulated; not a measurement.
{"formula": "Cs2PbFeBr6", "space_group": "Immm", "property": "magnetic ground state among collinear orders", "method": {"name": "r²SCAN+U+rVV10 (U = 2.5 eV on Fe)", "program": "dft", "known_error": "On oxides and halides with a U in our tests, it told rightly whether a magnet has a net moment or is an antiferromagnet in 158 of 184, missed measured ordered moments by 0.3 μB on average, and gave an order to 10 of 11 that really have none. Its competing phases and elements may have used any of our builds. Put on one zero, their energies agreed within 0.13 meV per atom in nine of ten, but about one magnetic run in fifty ended in another state."}, "notes": ["The moments are spins alone, and a site's is that within a sphere whose radius is about 0.4 of its atom's shortest bond.", "The values with spin–orbit coupling rest on a further run, with no atom moved and the spins started along c. All the others leave it out.", "In our tests on five chlorides and bromides, the gap in r²SCAN with a U was up to 1.5 eV too narrow.", "With spin–orbit coupling a gap in r²SCAN+U+rVV10 is usually too narrow, so it needn't be nearer the real one than the gap without.", "With a U, an order of the d orbitals can distort a crystal far more than it really does."], "caution": "Some of these results are doubtful; see the notes after them.", "values": {"magnetic_order": "antiferromagnetic", "kind_of_order_is_decided_in_this_method": true, "net_moment_μB_per_formula_unit": 0.0, "site_moments_μB": {"Fe": [3.62, -3.62]}, "with_spin_orbit": {"sizes_of_spin_moments_μB": {"Fe": 3.61}}, "without_it_on_the_same_k_points": {"sizes_of_spin_moments_μB": {"Fe": 3.62}}, "list_of_orders": [{"order": "the ground state's order (spins opposed in none of the Fe–Fe pairs at 7.85 Å and half at 7.89 Å)", "energy_meV_per_magnetic_atom": -14.2}, {"order": "spins opposed in all of the Fe–Fe pairs at 7.85 Å and half at 7.89 Å", "energy_meV_per_magnetic_atom": -0.9}, {"order": "spins opposed in none of the Fe–Fe pairs at 7.85 Å and all at 7.89 Å", "energy_meV_per_magnetic_atom": -0.4}, {"order": "parallel spins", "energy_meV_per_magnetic_atom": 0}]}, "structure": {"cell": {"a": 7.851, "b": 7.894, "c": 11.182}, "sites": [["Cs", "4i", 0, 0, 0.2506], ["Pb", "2b", 0, 0.5, 0.5], ["Fe", "2d", 0.5, 0, 0.5], ["Br", "4j", 0.5, 0, 0.2636], ["Br", "8n", 0.2346, 0.2649, 0]], "relaxed_in": "r²SCAN+U+rVV10 (U = 2.5 eV on Fe)", "starting_structure": "a calculated one from the Alexandria database"}, "ground_state": {"method": "r²SCAN+U+rVV10", "program": "dft", "energy_above_hull_meV_per_atom": 30}, "notes_on_the_results": {"notes": ["By their coarse meshes of k-points, the list's energies can be several meV off.", "The crystal's structure is within 0.1 Å of space group Fm-3m.", "The crystal's relaxation began in space group Fm-3m with 10 atoms in the primitive cell, and didn't keep that symmetry.", "Spins are parallel out to 7.85 Å, and opposed in 3/5 of the Fe–Fe pairs at 7.89 Å and in all at 11.13 Å. The spins form alternating (0 1 −1) layers, 6.4 Å apart. In the usual cubic axes of the undistorted crystal, they are (111) layers. With its spins parallel, the net moment is 4.00 μB per formula unit, which counts the spin outside the spheres too.", "This is the lowest state found from five collinear starts. The list's distances and energies, per Fe, are from rougher runs with fewer k-points, on the structure relaxed from parallel spins. With the full k-points, and relaxed only where that promised a gain, this state lies 8.0 meV per Fe below parallel spins. Relaxing this order promised next to no gain, so its structure is the one to which the parallel start relaxed. The list leaves out the state without moments, which lies at +2297.", "The electrons with a U may settle in several states, and this is the lowest that a search found in this cell. The orbitals with a U have less symmetry than the starting structure, and the atoms were free to follow. A run that starts from free atoms' orbitals, with high parallel spins, ends instead in a metal. That lies 115 meV per atom above the lowest state that a search of the orbitals finds, with both on a starting guess that a learned potential had relaxed and DFT hadn't."]}}